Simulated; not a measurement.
{"formula": "Sc2PtGa3", "space_group": "Pmm2", "property": "optical response and colour of a metal", "method": {"name": "r²SCAN", "program": "dft", "known_error": "In our tests on 21 metals, its reflectance near 633 nm missed the measured one by 4 percentage points in the median, but by 19 to 28 in copper, TiN and AuAl₂, and in an earlier test by 38 in VN."}, "notes": ["The spectrum is that of independent particles, without local fields or spin–orbit coupling. The free electrons' damping isn't calculated, but taken as 0.1 eV. The transitions between bands are smeared by 0.1 eV, and their lifetimes, which would smooth peaks and dips, are left out.", "A reflectance is a flat surface's at normal incidence, and the colour is that of its mirror reflection in daylight. They and ε are means over polarisations. The film is free-standing and has that mean ε, and the sunlight is AM1.5G. The sphere is far smaller than the wavelength, and a value for a range is a mean over photon energy. The dip is the lowest clear local minimum from 390 to 750 nm, and its place is only rough.", "The lowest plasmon is taken as the first energy at which ε₁ rises through zero with an ε₂ under 2, or under 5 if that zero is sharp. The strongest peak of energy loss can lie far higher. Over 8 eV ε₁ often grazes zero, so the plasmon can be many eV wide, and another zero could have counted. Its energy hasn't been tested against measurement."], "values": {"unscreened_plasma_energy_of_free_electrons_eV": 4.47, "least_unscreened_plasma_energy_over_polarisations_eV": 2.77, "polarisation_of_plasmon_and_onset": "along a", "lowest_plasmon_eV": 13.7, "interband_onset_eV": null, "reflectance_percent": {"450 nm": 50, "550 nm": 52, "633 nm": 56, "650 nm": 56}, "permittivity_at_633_nm": {"ε1": -0.51, "ε2": 18}, "dip_in_reflectance": {"wavelength_nm": 390, "reflectance_percent": 44}, "interband_ε2": {"0.5 eV": 69, "0.75 eV": 37, "1 eV": 26, "1.25 eV": 26, "1.5 eV": 26, "2 eV": 17, "3 eV": 13, "5 eV": 10}, "plasmonic_quality_−ε1/ε2_at_633_nm": 0.03, "colour_CIELAB": {"L*": 78, "a*": 1, "b*": 4, "C*": 4}, "sunlight_absorbed_by_an_opaque_piece_percent": 41, "daylight_through_a_10_nm_film_percent": 26, "width_of_hyperbolic_range_eV": 0.0, "absorption_of_a_small_sphere_in_water_um2_per_um3": {"400 to 700 nm": 16, "700 to 1350 nm": 4.9}, "mean_interband_ε2_from_800_to_2500_nm": 34}, "structure": {"cell": {"a": 3.286, "b": 4.314, "c": 7.455}, "sites": [["Sc", "1a", 0, 0, 0], ["Sc", "1b", 0, 0.5, 0.4722], ["Pt", "1c", 0.5, 0, 0.3211], ["Ga", "1c", 0.5, 0, 0.6544], ["Ga", "1d", 0.5, 0.5, 0.151], ["Ga", "1d", 0.5, 0.5, 0.8197]], "relaxed_in": "r²SCAN", "starting_structure": "a calculated one from the Alexandria database"}, "ground_state": {"method": "r²SCAN", "program": "dft", "energy_above_hull_meV_per_atom": 81, "magnetic_order": "none"}, "notes_on_the_results": {"notes": ["The free electrons' plasma energy is 4.47 eV (6.0 along a, 4.0 along b and 2.8 along c). The plasmon is given for light polarised along a, where the crystal conducts best. That polarisation's ε₁ first rises through zero at 2.99 eV, but with an ε₂ of 8.7 that is too damped to count as a plasmon. The lowest zero that is sharp, or has little loss, is the plasmon at 13.70 eV.", "Up to 8 eV, the mean ε₂ of the transitions between bands has a local peak of 74 at 0.4 eV. For light polarised along a, the ε₂ of the transitions between bands is already over 1 at 0.3 eV, the lowest energy that is looked at, so no onset is given. A clear window, in which it stays under 1 just above the plasmon, is looked for only where the plasmon lies under 5 eV.", "At 633 nm, by axis, ε is −11 + 14i along a, 4.2 + 20i along b and 5.1 + 21i along c. Depending on the polarisation, it reflects 67% along a, 50% along b and 51% along c, a contrast of 17 points.", "The absorption of a small sphere of it in water has no strong, clear peak between 0.5 and 5 eV, but rises to 54 μm² per μm³ by 5 eV. The sphere's plasmon needs ε₁ near −3.5 and a small ε₂.", "From 0.79 eV to 2.98 eV, ε₁ is negative for one polarisation and positive for another, and that is the widest of several such stretches. But to count as hyperbolic it has to be larger in size than ε₂ in both, and no such range is 0.05 eV wide. Within that stretch it comes nearest at 1.16 eV, where ε is −24 + 26i along a, 0.13 + 27i along b and 18 + 25i along c.", "The remaining notes are on the crystal's structure and ground state.", "Another structure of this formula, one from Alexandria in space group Fmmm, lies 20 meV per atom below the crystal."]}, "run_times": {"this_property": ["r²SCAN single point with independent-particle optics (6 atoms, 504 k-points, 252-point k-mesh for the optics, 89 bands, k·p interpolation between the k-points): 2.5 min on 4 vCPUs (Intel Xeon)."]}}